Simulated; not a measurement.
{"formula": "Zr4Sb2AsP", "space_group": "P-3m1", "property": "Bader charges", "method": {"name": "r²SCAN, with Bader's analysis of the density", "program": "our DFT code", "known_error": "In our tests on over 100 crystals, our DFT code's and VASP's mean charges of an element differed by 0.01 e in the median, and by about 0.3 e at most, in perchlorates, where our DFT code's match a calculation with all the electrons."}, "notes": ["A Bader charge is not an oxidation state: in a salt it's usually smaller, and in an alloy it also counts how the atoms share the space.", "Our own script averages the atoms' charges, and gives any maximum of the density on a bond between two like atoms of a non-metal or metalloid to those atoms.", "Electrons between the atoms, as in an electride, count as an atom's unless the density has a maximum there.", "The values leave out spin–orbit coupling."], "structure": {"cell": {"a": 3.886, "c": 13.368}, "sites": [["Zr", "2d", "1/3", "2/3", 0.1097], ["Zr", "2d", "1/3", "2/3", 0.3992], ["Sb", "2d", "1/3", "2/3", 0.7468], ["As", "1a", 0, 0, 0], ["P", "1b", 0, 0, 0.5]], "relaxed_in": "r²SCAN", "starting_structure": "a calculated one from the Open Quantum Materials Database"}, "values": {"mean_charges_e": {"Zr": 1.57, "Sb": -1.3, "As": -1.77, "P": -1.92}, "mean_basin_volumes_Å3": {"Zr": 15.0, "Sb": 32.1, "As": 26.1, "P": 24.4}}, "ground_state": {"method": "r²SCAN", "program": "our DFT code", "energy_above_hull_meV_per_atom": 2, "magnetic_order": "none"}, "run_times": {"this_property": ["Our DFT code, r²SCAN single point with Bader charges (8 atoms, 676 k-points): 24 s on 4 vCPUs (AMD EPYC)."]}}